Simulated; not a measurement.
{"step": "Ru(Me-amd)2(CO)2* → Ru(Me-amd)(CO)2* + Me-amd*", "covered_by": "Si*, 10 in the cell, or 5.9 a nm²", "abbreviations": {"Me-amd": "N,N'-dimethylacetamidinate, C4H9N2"}, "face": "Ru(10-15)", "about": "Part of a network of reactions for the thermal atomic layer deposition of Ru on itself. The slab was cut from the crystal at rev-vdW-DF2's lattice (a = 2.711, c = 4.276 Å), and is 7.2 Å thick, with its lowest 50% of atoms held. It has narrow (0001) terraces, between steps of both close-packed sorts. In rev-vdW-DF2's tests of this slab with Cl, CO and an adatom, a finer k-mesh than the energies' moved an energy of adsorption by up to 0.01 eV (0.6%), a wider cell (where the site was the same) by 0.01 eV (0.6%), and more held layers by 0.13 eV (7.0%), where the percentages are of those energies' mean size.", "method": "Plane-wave PAW DFT in our DFT code. rev-vdW-DF2 made the structures and vibrations, from starts that learned potentials proposed, and r²SCAN+rVV10, optB88-vdW and RPBE are single points on those structures. optB88-vdW is close kin to rev-vdW-DF2, so their agreement shows little. RPBE has no dispersion, so it binds large fragments too weakly, to the slab and to each other. A star marks what is adsorbed. Energies are electronic, with no zero-point energy unless they say so. PET-MAD ran with D3 dispersion. The slab is Ru100, with its lowest 50 atoms held, in a cell of 1.69 nm² by 27.5 Å, with a dipole correction. Its k-mesh is 2×2 shifted for structures and 2×2 shifted for energies, which are extrapolated from a Gaussian smearing of 0.2 eV. Each energy had a search for lower electronic states. rev-vdW-DF2's also tested for a magnet, and the other methods have spin only where it found one. In a bond or a structure the slab's atoms are marked (s) and the layer's (l), and z is from the slab's highest atom under the layer alone. Atoms count as bonded within 1.22 times the sum of their covalent radii plus 0.1 Å, and hollows of different stacking aren't told apart. Wavenumbers are with the slab held still, so by the reduced mass the stretch of a bond to one of its atoms is too low, by up to about half where that atom is much the lighter. The layer is held still too, so the stretch of a heavy atom's bond to one of its light atoms can be several times too low. The layer serves as the surface. Its atoms stay near their places in the lowest arrangement found in which all touch the slab, and none of the slab's moves by over about 1.8 Å. Each energy is taken against that layer alone. Whatever the equation names is added to the whole layer. Whether such a layer would form, or last at a process's temperature, isn't tested here. Each reactant and product is at its lowest found, in a cell of its own with the whole layer.", "the_layer_alone_in_rev-vdW-DF2": {"copies_by_their_bonds": {"Si to 5 Ru": 10}, "contacts_of_bonding_length_between_copies": {"Si–Si": 10}}, "search": "The learned potential PET-MAD began 32 scans, and refined the lowest. Another search began from a low pose of Ru(Me-amd)2(CO)2* that DFT had relaxed. DFT tried only the lowest few paths, and a lower one may exist. Moves between sites are taken to be faster than the step.", "known_errors": ["Against 15 barriers of small molecules on Ru, Rh, Ir and NiAl, derived from measurements (three are those of functionals that match molecular beams, one of them RPBE), the mean absolute error was 0.41 eV (46% of the mean size) in rev-vdW-DF2, 0.50 (55%) in r²SCAN+rVV10, 0.35 (39%) in optB88-vdW and 0.16 (18%) in RPBE. On average rev-vdW-DF2 put the 7 from the gas 0.56 eV (77%) too low, the 5 splittings on the surface 0.29 eV (31%) too low and the 3 recombinations 0.28 eV (22%) too high. In rev-vdW-DF2, 29 differences between them of over 0.2 eV (0.87 on average) were 58% off, and 86% had the right sign. So rev-vdW-DF2 missed our pass mark (0.2 eV and 25%, with differences under 50% off and 85% right in sign). RPBE met it. Trends between faces are barely tested. No measured case had a halogen, a precursor or a large ligand, or was on Mo or a silicide.", "In all 26 whole reactions that were checked against tabulated enthalpies (of metal halides, carbonyls and RuO₄), all four methods put the way from the gaseous precursor to the film too far uphill, by a mean 1.6 to 1.9 eV a molecule (47% to 57% of the mean size). Their spread doesn't show this error, and how it's shared among the steps is unknown.", "That check is of clean faces. Among spectators only two values were checked, water's binding among O on Ru and CO's barrier to burning among O on Rh (with 0.44 of a layer, against the measured 0.5), and the mean absolute error was 0.18 eV (20% of the mean size) in rev-vdW-DF2, 0.33 (37%) in r²SCAN+rVV10, 0.18 (21%) in optB88-vdW and 0.27 (30%) in RPBE. These are too few for a pass.", "A lower arrangement may exist. A fragment that is no step's reactant has seldom had such a start.", "Of 161 random states and tops on covered faces, a search twice as long from another seed found one lower by over 0.1 eV for 29 (18%), by 1.12 eV at most, and only a higher one for 25. It found one for 1 of the 2 that had none.", "In 14 random cases with no spin in the narrower cells, VASP's r²SCAN+rVV10 gave the saddles' heights over their two ends within 0.008 eV of this program's on average (1.0% of their mean size), and 0.04 eV at worst."], "outcome": "The top is a saddle that was converged on DFT's forces, with a negative curvature along its mode. DFT relaxations from its two sides gave the structures before and after it. Those could stop at 0.05 eV/Å, so either may be a shelf and no true minimum.", "top_above_the_reactants_eV": {"clean": {"rev-vdW-DF2": 0.14, "r²SCAN+rVV10": 0.12, "optB88-vdW": 0.08, "RPBE": 0.04}}, "top_above_the_free_molecule_eV": {"clean": {"rev-vdW-DF2": -5.53, "r²SCAN+rVV10": -6.32, "optB88-vdW": -5.47, "RPBE": -1.84}}, "rates": {"about": "By transition-state theory, at kT/h over the highest in free energy of the top and the two sides, with no tunnelling, diffusion or count of equivalent paths. Where two fragments meet, a constant is per site, and is to be multiplied by both coverages. The adsorbate's atoms vibrate harmonically on a rigid slab, with imaginary modes and those under 50 cm⁻¹ raised to that, which understates the entropy of what is loosely bound. They leave out the layer's own vibrations and the entropy of its arrangements. The products apart have no energy here, so no rise to them is counted.", "°C": [200, 300, 400], "from_the_gas": {"about": "Of an ideal gas that is trapped at every collision, and then either leaves or takes this step, on 15 sites a nm².", "collisions_per_site_and_s_at_10_Pa": [4500.0, 4100.0, 3700.0], "log10_chance_per_collision": {"rev-vdW-DF2": [0.0, 0.0, 0.0], "r²SCAN+rVV10": [0.0, 0.0, 0.0], "optB88-vdW": [0.0, 0.0, 0.0], "RPBE": [-11.3, -11.1, -10.9], "range": [11.3, 11.1, 10.9], "range_without_RPBE": [0.0, 0.0, 0.0]}}}, "in_rev-vdW-DF2": {"apart": {"Ru(Me-amd)2(CO)2*": "Ru to 1 Ru and 1 Si; N to 1 Ru; N to 1 Si (×2); C to 1 Ru"}, "along_the_path": {"before": {"eV_against_the_top_on_the_structures_mesh": -0.19, "parting_Ru1–N21_Å": 2.23, "bonded": "Ru to 2 Ru and 1 Si; N to 1 Si; N to 1 Ru (×2); C to 1 Ru"}, "top": {"eV_against_the_top_on_the_structures_mesh": 0.0, "parting_Ru1–N21_Å": 2.85, "bonded": "Ru to 1 Ru and 2 Si; N to 1 Si; N to 1 Ru (×2); C to 1 Ru"}, "after": {"eV_against_the_top_on_the_structures_mesh": -0.82, "parting_Ru1–N21_Å": 3.88, "bonded": "Ru to 1 Ru and 2 Si; N to 1 Si; N to 1 Ru (×2); C to 1 Ru"}}, "at_the_top": {"bonds_to_the_slab_Å": {"Ru1–Si(l)": [2.44], "Ru1–Ru(s)": [2.77], "N6–Si(l)": [1.96], "N21–Ru(s)": [2.11], "N27–Ru(s)": [2.1], "C32–Ru(s)": [2.04]}, "own_bonds_Å": {"Ru1–N6": 2.12, "C2–N6": 1.48, "N6–C7": 1.44, "C7–C8": 1.49, "Ru1–N12": 2.25, "C7–N12": 1.29, "N12–C13": 1.45, "C17–N21": 1.48, "N21–C22": 1.38, "C22–C23": 1.51, "C22–N27": 1.31, "N27–C28": 1.47, "Ru1–C32": 2.02, "C32–O33": 1.2, "Ru1–C34": 1.9, "C34–O35": 1.16}, "bader_charge_e": -0.87, "bader_charges_e": {"Ru1": 0.64, "C2": 0.29, "N6": -1.22, "C7": 0.96, "C8": 0.0, "N12": -1.14, "C13": 0.33, "C17": 0.3, "N21": -1.02, "C22": 0.99, "C23": 0.01, "N27": -1.09, "C28": 0.32, "C32": 0.68, "O33": -1.13, "C34": 0.87, "O35": -1.13}, "work_function_eV": {"the_layer_alone": 4.97, "with_it": 3.95}, "wavenumbers_cm-1": "88i 32i 47 54 64 77 81 87 98 109 114 118 123 145 159 177 186 198 204 219 226 245 248 253 260 279 295 303 331 342 359 382 386 414 440 443 469 491 525 528 541 557 568 611 622 773 806 922 953 987 991 1001 1013 1062 1064 1072 1084 1087 1102 1102 1115 1122 1135 1232 1268 1344 1347 1365 1373 1385 1393 1399 1399 1404 1412 1416 1423 1430 1431 1434 1435 1436 1456 1502 1636 1686 1927 2876 2879 2883 2904 2923 2935 2945 2960 2967 2981 2989 2996 3015 3029 3037 3041 3066 3078"}}, "notes": ["Ru(Me-amd)2(CO)2* is bound differently on the clean face (Ru to 2 Ru; N to 1 Ru (×3); C to 1 Ru (×3); N to 2 Ru; O to 1 Ru), so the two faces' values are of unlike states."], "doubts": ["Some of these results are doubtful; see the notes after them."], "notes_on_the_results": {"doubts": ["In rev-vdW-DF2 1 of 6 starts of Ru(Me-amd)2(CO)2* didn't stay as they were. The lowest of those became Ru(Me-amd)2(CO)* + CO*, 0.53 eV above the given state, which may be short-lived.", "In rev-vdW-DF2 1 of 4 starts of Ru(Me-amd)2(CO)2* on the clean face didn't stay as they were. The lowest of those became Ru(Me-amd)(CO)2* + Me-amd*, 0.19 eV below the given state, which may be short-lived."]}, "run_times": ["a search for a fragment's layers with the learned potential PET-MAD (140 atoms): 3,524 s on 16 vCPUs (Intel Xeon).", "anneals by molecular dynamics, and relaxations with a learned potential, and not DFT (110 atoms): 104 s on one shared H100.", "relaxations with a learned potential, and not DFT (110 atoms): 2 s on one shared H100.", "rev-vdW-DF2 relaxation of a slab in our DFT code, 2 runs (110 atoms): 176 to 460 s each on 16 vCPUs (Intel Xeon).", "rev-vdW-DF2 single point on a slab in our DFT code, with a search for lower electronic states, 4 runs (110 to 145 atoms): 123 to 1,407 s each on 16 vCPUs (Intel Xeon).", "a search for a fragment's poses with the learned potential PET-MAD (145 atoms): 3,088 s on 16 vCPUs (AMD EPYC).", "a search for a step's saddles with the learned potential PET-MAD, 3 runs (145 atoms): 2,709 to 4,735 s each on 16 vCPUs (AMD EPYC).", "rev-vdW-DF2 search for a saddle and its ends in our DFT code, with the learned potential PET-MAD choosing the steps, 3 runs (145 atoms): 1,715 to 7,530 s each on 16 vCPUs (AMD EPYC, Intel Xeon).", "r²SCAN+rVV10 single point on a slab in our DFT code, with a search for lower electronic states, 2 runs (110 to 145 atoms): 352 to 593 s each on 16 vCPUs (AMD EPYC, Intel Xeon).", "optB88-vdW single point on a slab in our DFT code, with a search for lower electronic states, 2 runs (110 to 145 atoms): 72 to 112 s each on 16 vCPUs (AMD EPYC, Intel Xeon).", "RPBE single point on a slab in our DFT code, with a search for lower electronic states, 2 runs (110 to 145 atoms): 66 s each on 16 vCPUs (AMD EPYC).", "rev-vdW-DF2 force constants of an adsorbate by finite differences in our DFT code, 6 runs (145 atoms): 1,471 to 6,055 s each on 16 vCPUs (AMD EPYC, Intel Xeon)."]}